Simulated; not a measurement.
{"formula": "Sc6Sn2CO", "space_group": "Fm-3m", "property": "Bader charges", "method": {"name": "r²SCAN, with Bader's analysis of the density", "program": "our DFT code", "known_error": "In our tests on over 100 crystals, our DFT code's and VASP's mean charges of an element differed by 0.01 e in the median, and by about 0.3 e at most, in perchlorates, where our DFT code's match a calculation with all the electrons."}, "notes": ["A Bader charge is not an oxidation state: in a salt it's usually smaller, and in an alloy it also counts how the atoms share the space.", "Our own script averages the atoms' charges, and gives any maximum of the density on a bond between two like atoms of a non-metal or metalloid to those atoms.", "Electrons between the atoms, as in an electride, count as an atom's unless the density has a maximum there.", "The values leave out spin–orbit coupling."], "structure": {"cell": {"a": 8.955}, "sites": [["Sc", "24e", 0.2481, 0, 0], ["Sn", "8c", 0.25, 0.25, 0.25], ["C", "4a", 0, 0, 0], ["O", "4b", 0.5, 0.5, 0.5]], "relaxed_in": "r²SCAN", "starting_structure": "a calculated one from the Alexandria database"}, "values": {"mean_charges_e": {"Sc": 1.44, "Sn": -2.3, "C": -2.43, "O": -1.59}, "mean_basin_volumes_Å3": {"Sc": 11.9, "Sn": 39.0, "C": 17.0, "O": 12.8}}, "ground_state": {"method": "r²SCAN", "program": "our DFT code", "energy_above_hull_meV_per_atom": 17, "magnetic_order": "none"}, "run_times": {"this_property": ["Our DFT code, r²SCAN single point with Bader charges (10 atoms, 8×8×8 k-mesh): 11 s on 4 vCPUs (AMD EPYC)."]}}